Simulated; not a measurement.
{"formula": "Ba4Nb2O9", "space_group": "P-3m1", "property": "band gap", "method": {"name": "HSE06, without phonons or spin–orbit coupling, but for the values that name the coupling", "program": "dft"}, "caution": "The crystal's structure or ground state is in some doubt; see the notes after the results.", "structure": {"cell": {"a": 5.941, "c": 8.32}, "sites": [["Ba", "1a", 0, 0, 0], ["Ba", "1b", 0, 0, 0.5], ["Ba", "2d", "1/3", "2/3", 0.2539], ["Nb", "2d", "1/3", "2/3", 0.8375], ["O", "3e", 0.5, 0, 0], ["O", "6i", 0.1747, 0.8253, 0.7251]], "relaxed_in": "r²SCAN", "starting_structure": "a calculated one from the Materials Project"}, "values": {"band_gap_eV": 4.49, "gap_type": "indirect", "valence_top_at": "A", "conduction_bottom_at": "L", "least_direct_gap_eV": 4.54, "least_direct_gap_at": "Γ", "band_gap_with_spin_orbit_eV": 4.49}, "ground_state": {"method": "r²SCAN", "program": "dft", "energy_above_hull_meV_per_atom": 26, "band_gap_eV": 3.49, "magnetic_order": "none"}, "notes_on_the_results": {"notes": ["Spin–orbit coupling doesn't change the gap in r²SCAN on this structure, and so is taken not to change HSE06's.", "The remaining notes are on the crystal's structure and ground state.", "The crystal lies 26 meV per atom above another structure of this formula, one from the Materials Project in space group P6_3/m."], "on_the_method": {"known_error": "In our tests on 35 oxides of early transition metals to which it gave over 4 eV, HSE06's gap was always wider than the measured one, mostly an edge of absorption, by 1.0 eV on average."}}, "run_times": {"this_property": ["HSE06 single point with band energies (15 atoms, 36 k-points, bands at 4 k-points): 19 s on 16 vCPUs (AMD EPYC).", "r²SCAN+SOC single point with band energies (15 atoms, 36 k-points, with a search for the band edges over many further k-points): 13 s on 16 vCPUs (AMD EPYC).", "Together these used 8.5 vCPU-minutes.", "Of these, the runs added for a study of the band edges with spin–orbit coupling (methods run: r²SCAN+SOC) used 3.5 vCPU-minutes.", "A calculation may also rest on runs that weren't added for it."]}}